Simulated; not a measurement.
{"formula": "SrCaAgTe3", "space_group": "Cmcm", "property": "orbital make-up of the electronic states", "method": {"name": "r²SCAN+rVV10, with Löwdin's projections of the states", "program": "our DFT code", "known_error": "In our tests on 61 crystals, our DFT code and VASP agreed within 0.05 eV on a centre and 1 point on a share nine times in ten, but another choice of orbitals often changes a share by 10 to 60% of itself, and typically moves a centre by 0.1 eV, or by 0.3 for an early metal's d and 0.7 for a metal's p."}, "notes": ["Our DFT code projects the states on free atoms' orbitals, made orthogonal by Löwdin's method, and our own script averages over energy, so counts and shares are approximate.", "A shell's centre is the mean energy of the middle 80% of its filled states, over all its element's atoms, and its marks are the means around their 10% and 90% points. Its count includes its share of the bonds, so a formally empty shell has one too.", "Energies are from the Fermi level, and states are counted down to −12 eV, or −17 for Te 5s and Te 5p. A shell may have gaps between its marks, so its centre is a mean and needn't be a level. Weight in a distant band can pull a mark far out, and the centre too.", "Densities of states are of both spins, and are converged to about 5%, except beside narrow peaks and in dips. Those at the Fermi level are averaged over about 0.1 eV, so beside a steep edge they take in its tail.", "The rest of the states lies in shells that aren't named, such as most elements' outer s, or in no orbital, as between the atoms. Most metals' empty p shells aren't projected on, so their neighbours' counts and shares take in part of that weight.", "The empty d shells of Sr and Ca are projected on for the shares, and not for the counts.", "The d shells of Sr and Ca are wide enough to take in part of the neighbours' states, so their weight at the Fermi level can be too high.", "These states are calculated without spin–orbit coupling, which would split Te 5p."], "structure": {"cell": {"a": 4.405, "b": 14.72, "c": 11.45}, "sites": [["Ag", "4c", 0, 0.4709, 0.25], ["Sr", "4c", 0, 0.7574, 0.25], ["Ca", "4a", 0, 0, 0], ["Te", "4c", 0, 0.0859, 0.25], ["Te", "8f", 0, 0.3518, 0.0615]], "relaxed_in": "r²SCAN+rVV10", "starting_structure": "a calculated one from the Alexandria database"}, "values": {"filled_shells": {"Ag 4d": {"electrons_per_atom": 9.8, "centre_eV": -4.13, "lower_mark_eV": -4.5, "upper_mark_eV": -2.5}, "Te 5s": {"electrons_per_atom": 1.9, "centre_eV": -10.3, "lower_mark_eV": -10.8, "upper_mark_eV": -8.6}, "Te 5p": {"electrons_per_atom": 5.0, "centre_eV": -1.65, "lower_mark_eV": -3.8, "upper_mark_eV": -0.4}}, "states_at_the_fermi_level_per_eV_per_atom": 0.53, "mean_states_per_eV_per_atom_in_ranges_from_the_fermi_level": {"−1.5 to 0 eV": 1.02, "−0.3 to 0 eV": 0.75, "0 to 0.3 eV": 0.42, "0 to 1.5 eV": 0.11}, "shares_at_the_fermi_level_percent": {"Te 5p": 80, "Ag 4d": 8, "Ca 3d": 5, "Sr 4d": 4, "Te 5s": 1, "the rest": 2}, "states_at_the_fermi_level_per_eV_per_atom_of_its_element": {"Ag 4d": 0.26, "Sr 4d": 0.13, "Ca 3d": 0.15, "Te 5s": 0.006, "Te 5p": 0.86}}, "ground_state": {"method": "r²SCAN+rVV10", "program": "our DFT code", "energy_above_hull_meV_per_atom": 106, "magnetic_order": "none"}, "notes_on_the_results": {"notes": ["Within 1.5 eV of the Fermi level the density of states, per eV and atom and averaged over about 0.1 eV, is highest (1.46) at −1.15 eV. It stays above half of that from −1.78 to −0.12 eV, which reaches beyond those 1.5 eV. Within 1.5 eV of the Fermi level it is lowest (0.000) at the upper end of that range."]}, "run_times": {"this_property": ["Our DFT code, r²SCAN+rVV10 single point with density of states, 2 runs (12 atoms, 243 k-points, 1,536-point k-mesh for the density of states): 58 s to 2.1 min each on 16 vCPUs.", "Of these, the runs added for the analysis of the shells (methods run: r²SCAN+rVV10) used 15 vCPU-minutes.", "Of these, the runs added for the analysis of the Fermi level (methods run: r²SCAN+rVV10) used 34 vCPU-minutes.", "A calculation may also rest on runs that weren't added for it."]}}